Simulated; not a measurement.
{"series": "on Si(100)-(2×1), with one H on each dimer atom: SiH₃L swaps L for the hydrogen of Si–H", "what_changes": "the ligand L", "about": "These values are gathered from the members' own records, and the series may have further members that aren't given here. A pair of members is compared in the methods that have both. The methods disagree on it if two put it in opposite orders, each by more than any stated margin, and it's otherwise too close to tell if one is within that margin. Signs are counted likewise. A percentage is null where the mean size is within the margin. Agreement between methods doesn't show that they're right.", "quantities": [{"quantity": "the barrier from the lowest earlier minimum on the surface to the saddle, in eV", "methods_and_checks": ["Plane-wave PAW DFT on slabs in VASP 6.6.1, with no zero-point terms. A learned potential proposed the structures, r²SCAN+rVV10 converged them, and any other method is a single point on those. This sort of step hasn't been checked against measurements. Where 17 of our saddles' energies from the gas were set against experiments, mostly for small molecules on silicon and metals, r²SCAN+rVV10 was off by 0.38 eV on average (70% of their mean size), and too low in 16. On the same structures the error was 0.30 eV (55%) in rev-vdW-DF2, 0.28 eV (51%) in RPBE. These checks, and any counts of repeated searches, are from calculations in our DFT code, another code. On our DFT code's structures for 81 cases, VASP's barriers and energies differed from that code's by a mean 0.016 eV in r²SCAN+rVV10 (1.4% of their mean size), by 0.009 eV or less in HSE06-D3(BJ) and RPBE (under 1%), and by 0.031 eV in rev-vdW-DF2 (3%). In the 38 quickest of 64 cases that were repeated whole, r²SCAN+rVV10's values differed by a median 0.013 eV (1%). But three of those searches ended with another path or site, and had values up to fourfold, or 1.5 eV, apart. RPBE has no dispersion term, so can put a state that dispersion binds, as it does a large adsorbed molecule, far too high. The methods' agreement is therefore also counted without it. A value “on a cluster” is a hybrid's on the slab, corrected to the named method on a cluster that is cut from it, and so isn't independent of that hybrid's."], "members": [{"member": "NSi₂H₆", "r²SCAN+rVV10": 1.69, "CCSD(T) on a cluster": 1.77, "HSE06-D3(BJ)": 1.54, "rev-vdW-DF2": 1.54, "RPBE": 2.15, "ωB97M-V on a cluster": 1.69}, {"member": "NiPr₂", "note": "Its own record lists a doubt.", "r²SCAN+rVV10": 1.68, "HSE06-D3(BJ)": 1.63, "rev-vdW-DF2": 1.58, "RPBE": 2.65, "ωB97M-V on a cluster": 1.74}], "agreement": {"margin": 0.03, "all methods but CCSD(T) on a cluster and RPBE and ωB97M-V on a cluster": {"on_each_member's_sign": {"agree": 2, "disagree": 0}, "on_each_pair's_order": {"agree": 0, "disagree": 0, "too_close_to_tell": 1}}, "all methods": {"on_each_member's_sign": {"agree": 2, "disagree": 0}, "on_each_pair's_order": {"agree": 0, "disagree": 0, "too_close_to_tell": 1}}, "HSE06-D3(BJ) against r²SCAN+rVV10": {"on_each_member's_sign": {"agree": 2, "disagree": 0}, "on_each_pair's_order": {"agree": 0, "disagree": 0, "too_close_to_tell": 1}, "mean_difference": -0.1, "mean_absolute_difference_as_percent_of_the_mean_size": 5.9, "mean_absolute_difference_in_changes_between_members_as_percent_of_their_mean_size": null}, "rev-vdW-DF2 against r²SCAN+rVV10": {"on_each_member's_sign": {"agree": 2, "disagree": 0}, "on_each_pair's_order": {"agree": 0, "disagree": 0, "too_close_to_tell": 1}, "mean_difference": -0.125, "mean_absolute_difference_as_percent_of_the_mean_size": 7.4, "mean_absolute_difference_in_changes_between_members_as_percent_of_their_mean_size": null}, "RPBE against r²SCAN+rVV10": {"on_each_member's_sign": {"agree": 2, "disagree": 0}, "on_each_pair's_order": {"agree": 0, "disagree": 0, "too_close_to_tell": 1}, "mean_difference": 0.715, "mean_absolute_difference_as_percent_of_the_mean_size": 42.4, "mean_absolute_difference_in_changes_between_members_as_percent_of_their_mean_size": null}, "ωB97M-V on a cluster against r²SCAN+rVV10": {"on_each_member's_sign": {"agree": 2, "disagree": 0}, "on_each_pair's_order": {"agree": 0, "disagree": 0, "too_close_to_tell": 1}, "mean_difference": 0.03, "mean_absolute_difference_as_percent_of_the_mean_size": 1.8, "mean_absolute_difference_in_changes_between_members_as_percent_of_their_mean_size": null}}}, {"quantity": "the largest rise on the whole way from the reactants to the products, any desorption included, in eV", "methods_and_checks": ["Plane-wave PAW DFT on slabs in VASP 6.6.1, with no zero-point terms. A learned potential proposed the structures, r²SCAN+rVV10 converged them, and any other method is a single point on those. This sort of step hasn't been checked against measurements. Where 17 of our saddles' energies from the gas were set against experiments, mostly for small molecules on silicon and metals, r²SCAN+rVV10 was off by 0.38 eV on average (70% of their mean size), and too low in 16. On the same structures the error was 0.30 eV (55%) in rev-vdW-DF2, 0.28 eV (51%) in RPBE. These checks, and any counts of repeated searches, are from calculations in our DFT code, another code. On our DFT code's structures for 81 cases, VASP's barriers and energies differed from that code's by a mean 0.016 eV in r²SCAN+rVV10 (1.4% of their mean size), by 0.009 eV or less in HSE06-D3(BJ) and RPBE (under 1%), and by 0.031 eV in rev-vdW-DF2 (3%). In the 38 quickest of 64 cases that were repeated whole, r²SCAN+rVV10's values differed by a median 0.013 eV (1%). But three of those searches ended with another path or site, and had values up to fourfold, or 1.5 eV, apart. RPBE has no dispersion term, so can put a state that dispersion binds, as it does a large adsorbed molecule, far too high. The methods' agreement is therefore also counted without it. A value “on a cluster” is a hybrid's on the slab, corrected to the named method on a cluster that is cut from it, and so isn't independent of that hybrid's."], "members": [{"member": "NSi₂H₆", "r²SCAN+rVV10": 1.69, "CCSD(T) on a cluster": 1.77, "HSE06-D3(BJ)": 1.54, "rev-vdW-DF2": 1.54, "RPBE": 2.5, "ωB97M-V on a cluster": 1.69}, {"member": "NiPr₂", "note": "Its own record lists a doubt.", "r²SCAN+rVV10": 1.68, "HSE06-D3(BJ)": 1.63, "rev-vdW-DF2": 1.58, "RPBE": 2.99, "ωB97M-V on a cluster": 1.74}], "agreement": {"margin": 0.03, "all methods but CCSD(T) on a cluster and RPBE and ωB97M-V on a cluster": {"on_each_member's_sign": {"agree": 2, "disagree": 0}, "on_each_pair's_order": {"agree": 0, "disagree": 0, "too_close_to_tell": 1}}, "all methods": {"on_each_member's_sign": {"agree": 2, "disagree": 0}, "on_each_pair's_order": {"agree": 0, "disagree": 0, "too_close_to_tell": 1}}, "HSE06-D3(BJ) against r²SCAN+rVV10": {"on_each_member's_sign": {"agree": 2, "disagree": 0}, "on_each_pair's_order": {"agree": 0, "disagree": 0, "too_close_to_tell": 1}, "mean_difference": -0.1, "mean_absolute_difference_as_percent_of_the_mean_size": 5.9, "mean_absolute_difference_in_changes_between_members_as_percent_of_their_mean_size": null}, "rev-vdW-DF2 against r²SCAN+rVV10": {"on_each_member's_sign": {"agree": 2, "disagree": 0}, "on_each_pair's_order": {"agree": 0, "disagree": 0, "too_close_to_tell": 1}, "mean_difference": -0.125, "mean_absolute_difference_as_percent_of_the_mean_size": 7.4, "mean_absolute_difference_in_changes_between_members_as_percent_of_their_mean_size": null}, "RPBE against r²SCAN+rVV10": {"on_each_member's_sign": {"agree": 2, "disagree": 0}, "on_each_pair's_order": {"agree": 0, "disagree": 0, "too_close_to_tell": 1}, "mean_difference": 1.06, "mean_absolute_difference_as_percent_of_the_mean_size": 62.9, "mean_absolute_difference_in_changes_between_members_as_percent_of_their_mean_size": null}, "ωB97M-V on a cluster against r²SCAN+rVV10": {"on_each_member's_sign": {"agree": 2, "disagree": 0}, "on_each_pair's_order": {"agree": 0, "disagree": 0, "too_close_to_tell": 1}, "mean_difference": 0.03, "mean_absolute_difference_as_percent_of_the_mean_size": 1.8, "mean_absolute_difference_in_changes_between_members_as_percent_of_their_mean_size": null}}}, {"quantity": "the saddle's energy from the gas, in eV", "methods_and_checks": ["Plane-wave PAW DFT on slabs in VASP 6.6.1, with no zero-point terms. A learned potential proposed the structures, r²SCAN+rVV10 converged them, and any other method is a single point on those. This sort of step hasn't been checked against measurements. Where 17 of our saddles' energies from the gas were set against experiments, mostly for small molecules on silicon and metals, r²SCAN+rVV10 was off by 0.38 eV on average (70% of their mean size), and too low in 16. On the same structures the error was 0.30 eV (55%) in rev-vdW-DF2, 0.28 eV (51%) in RPBE. These checks, and any counts of repeated searches, are from calculations in our DFT code, another code. On our DFT code's structures for 81 cases, VASP's barriers and energies differed from that code's by a mean 0.016 eV in r²SCAN+rVV10 (1.4% of their mean size), by 0.009 eV or less in HSE06-D3(BJ) and RPBE (under 1%), and by 0.031 eV in rev-vdW-DF2 (3%). In the 38 quickest of 64 cases that were repeated whole, r²SCAN+rVV10's values differed by a median 0.013 eV (1%). But three of those searches ended with another path or site, and had values up to fourfold, or 1.5 eV, apart. RPBE has no dispersion term, so can put a state that dispersion binds, as it does a large adsorbed molecule, far too high. The methods' agreement is therefore also counted without it. A value “on a cluster” is a hybrid's on the slab, corrected to the named method on a cluster that is cut from it, and so isn't independent of that hybrid's."], "members": [{"member": "NSi₂H₆", "r²SCAN+rVV10": 1.24, "CCSD(T) on a cluster": 1.19, "HSE06-D3(BJ)": 0.9, "rev-vdW-DF2": 1.06, "RPBE": 2.5, "ωB97M-V on a cluster": 1.09}, {"member": "NiPr₂", "note": "Its own record lists a doubt.", "r²SCAN+rVV10": 1.22, "HSE06-D3(BJ)": 1.05, "rev-vdW-DF2": 1.09, "RPBE": 2.99, "ωB97M-V on a cluster": 1.19}], "agreement": {"margin": 0.03, "all methods but CCSD(T) on a cluster and RPBE and ωB97M-V on a cluster": {"on_each_member's_sign": {"agree": 2, "disagree": 0}, "on_each_pair's_order": {"agree": 0, "disagree": 0, "too_close_to_tell": 1}}, "all methods": {"on_each_member's_sign": {"agree": 2, "disagree": 0}, "on_each_pair's_order": {"agree": 0, "disagree": 0, "too_close_to_tell": 1}}, "HSE06-D3(BJ) against r²SCAN+rVV10": {"on_each_member's_sign": {"agree": 2, "disagree": 0}, "on_each_pair's_order": {"agree": 0, "disagree": 0, "too_close_to_tell": 1}, "mean_difference": -0.255, "mean_absolute_difference_as_percent_of_the_mean_size": 20.7, "mean_absolute_difference_in_changes_between_members_as_percent_of_their_mean_size": null}, "rev-vdW-DF2 against r²SCAN+rVV10": {"on_each_member's_sign": {"agree": 2, "disagree": 0}, "on_each_pair's_order": {"agree": 0, "disagree": 0, "too_close_to_tell": 1}, "mean_difference": -0.155, "mean_absolute_difference_as_percent_of_the_mean_size": 12.6, "mean_absolute_difference_in_changes_between_members_as_percent_of_their_mean_size": null}, "RPBE against r²SCAN+rVV10": {"on_each_member's_sign": {"agree": 2, "disagree": 0}, "on_each_pair's_order": {"agree": 0, "disagree": 0, "too_close_to_tell": 1}, "mean_difference": 1.52, "mean_absolute_difference_as_percent_of_the_mean_size": 123.2, "mean_absolute_difference_in_changes_between_members_as_percent_of_their_mean_size": null}, "ωB97M-V on a cluster against r²SCAN+rVV10": {"on_each_member's_sign": {"agree": 2, "disagree": 0}, "on_each_pair's_order": {"agree": 0, "disagree": 0, "too_close_to_tell": 1}, "mean_difference": -0.09, "mean_absolute_difference_as_percent_of_the_mean_size": 7.3, "mean_absolute_difference_in_changes_between_members_as_percent_of_their_mean_size": null}}}, {"quantity": "the adsorption energy, in eV", "methods_and_checks": ["Plane-wave PAW DFT on slabs in VASP 6.6.1, with no zero-point terms. A learned potential proposed the structures, r²SCAN+rVV10 converged them, and any other method is a single point on those. This sort of step hasn't been checked against measurements. Where 17 of our saddles' energies from the gas were set against experiments, mostly for small molecules on silicon and metals, r²SCAN+rVV10 was off by 0.38 eV on average (70% of their mean size), and too low in 16. On the same structures the error was 0.30 eV (55%) in rev-vdW-DF2, 0.28 eV (51%) in RPBE. These checks, and any counts of repeated searches, are from calculations in our DFT code, another code. On our DFT code's structures for 81 cases, VASP's barriers and energies differed from that code's by a mean 0.016 eV in r²SCAN+rVV10 (1.4% of their mean size), by 0.009 eV or less in HSE06-D3(BJ) and RPBE (under 1%), and by 0.031 eV in rev-vdW-DF2 (3%). In the 38 quickest of 64 cases that were repeated whole, r²SCAN+rVV10's values differed by a median 0.013 eV (1%). But three of those searches ended with another path or site, and had values up to fourfold, or 1.5 eV, apart. RPBE has no dispersion term, so can put a state that dispersion binds, as it does a large adsorbed molecule, far too high. The methods' agreement is therefore also counted without it. A value “on a cluster” is a hybrid's on the slab, corrected to the named method on a cluster that is cut from it, and so isn't independent of that hybrid's."], "members": [{"member": "NSi₂H₆", "r²SCAN+rVV10": -0.44, "CCSD(T) on a cluster": -0.58, "HSE06-D3(BJ)": -0.64, "rev-vdW-DF2": -0.48, "RPBE": 0.36, "ωB97M-V on a cluster": -0.6}, {"member": "NiPr₂", "note": "Its own record lists a doubt.", "r²SCAN+rVV10": -0.46, "HSE06-D3(BJ)": -0.58, "rev-vdW-DF2": -0.49, "RPBE": 0.34, "ωB97M-V on a cluster": -0.55}], "agreement": {"margin": 0.03, "all methods but CCSD(T) on a cluster and RPBE and ωB97M-V on a cluster": {"on_each_member's_sign": {"agree": 2, "disagree": 0}, "on_each_pair's_order": {"agree": 0, "disagree": 0, "too_close_to_tell": 1}}, "all methods": {"on_each_member's_sign": {"agree": 0, "disagree": 2}, "on_each_pair's_order": {"agree": 0, "disagree": 0, "too_close_to_tell": 1}}, "HSE06-D3(BJ) against r²SCAN+rVV10": {"on_each_member's_sign": {"agree": 2, "disagree": 0}, "on_each_pair's_order": {"agree": 0, "disagree": 0, "too_close_to_tell": 1}, "mean_difference": -0.16, "mean_absolute_difference_as_percent_of_the_mean_size": 35.6, "mean_absolute_difference_in_changes_between_members_as_percent_of_their_mean_size": null}, "rev-vdW-DF2 against r²SCAN+rVV10": {"on_each_member's_sign": {"agree": 2, "disagree": 0}, "on_each_pair's_order": {"agree": 0, "disagree": 0, "too_close_to_tell": 1}, "mean_difference": -0.035, "mean_absolute_difference_as_percent_of_the_mean_size": 7.8, "mean_absolute_difference_in_changes_between_members_as_percent_of_their_mean_size": null}, "RPBE against r²SCAN+rVV10": {"on_each_member's_sign": {"agree": 0, "disagree": 2}, "on_each_pair's_order": {"agree": 0, "disagree": 0, "too_close_to_tell": 1}, "mean_difference": 0.8, "mean_absolute_difference_as_percent_of_the_mean_size": 177.8, "mean_absolute_difference_in_changes_between_members_as_percent_of_their_mean_size": null}, "ωB97M-V on a cluster against r²SCAN+rVV10": {"on_each_member's_sign": {"agree": 2, "disagree": 0}, "on_each_pair's_order": {"agree": 0, "disagree": 0, "too_close_to_tell": 1}, "mean_difference": -0.125, "mean_absolute_difference_as_percent_of_the_mean_size": 27.8, "mean_absolute_difference_in_changes_between_members_as_percent_of_their_mean_size": null}}}, {"quantity": "the reaction energy, in eV", "methods_and_checks": ["Plane-wave PAW DFT on slabs in VASP 6.6.1, with no zero-point terms. A learned potential proposed the structures, r²SCAN+rVV10 converged them, and any other method is a single point on those. This sort of step hasn't been checked against measurements. Where 17 of our saddles' energies from the gas were set against experiments, mostly for small molecules on silicon and metals, r²SCAN+rVV10 was off by 0.38 eV on average (70% of their mean size), and too low in 16. On the same structures the error was 0.30 eV (55%) in rev-vdW-DF2, 0.28 eV (51%) in RPBE. These checks, and any counts of repeated searches, are from calculations in our DFT code, another code. On our DFT code's structures for 81 cases, VASP's barriers and energies differed from that code's by a mean 0.016 eV in r²SCAN+rVV10 (1.4% of their mean size), by 0.009 eV or less in HSE06-D3(BJ) and RPBE (under 1%), and by 0.031 eV in rev-vdW-DF2 (3%). In the 38 quickest of 64 cases that were repeated whole, r²SCAN+rVV10's values differed by a median 0.013 eV (1%). But three of those searches ended with another path or site, and had values up to fourfold, or 1.5 eV, apart. RPBE has no dispersion term, so can put a state that dispersion binds, as it does a large adsorbed molecule, far too high. The methods' agreement is therefore also counted without it. A value “on a cluster” is a hybrid's on the slab, corrected to the named method on a cluster that is cut from it, and so isn't independent of that hybrid's."], "members": [{"member": "NSi₂H₆", "r²SCAN+rVV10": -0.15, "CCSD(T) on a cluster": -0.31, "HSE06-D3(BJ)": -0.34, "rev-vdW-DF2": -0.22, "RPBE": 0.48, "ωB97M-V on a cluster": -0.3}, {"member": "NiPr₂", "note": "Its own record lists a doubt.", "r²SCAN+rVV10": -0.29, "HSE06-D3(BJ)": -0.39, "rev-vdW-DF2": -0.35, "RPBE": 0.58}], "agreement": {"margin": 0.03, "all methods but CCSD(T) on a cluster and RPBE and ωB97M-V on a cluster": {"on_each_member's_sign": {"agree": 2, "disagree": 0}, "on_each_pair's_order": {"agree": 1, "disagree": 0}}, "all methods": {"on_each_member's_sign": {"agree": 0, "disagree": 2}, "on_each_pair's_order": {"agree": 0, "disagree": 1}}, "HSE06-D3(BJ) against r²SCAN+rVV10": {"on_each_member's_sign": {"agree": 2, "disagree": 0}, "on_each_pair's_order": {"agree": 1, "disagree": 0}, "mean_difference": -0.145, "mean_absolute_difference_as_percent_of_the_mean_size": 65.9, "mean_absolute_difference_in_changes_between_members_as_percent_of_their_mean_size": 64.3}, "rev-vdW-DF2 against r²SCAN+rVV10": {"on_each_member's_sign": {"agree": 2, "disagree": 0}, "on_each_pair's_order": {"agree": 1, "disagree": 0}, "mean_difference": -0.065, "mean_absolute_difference_as_percent_of_the_mean_size": 29.5, "mean_absolute_difference_in_changes_between_members_as_percent_of_their_mean_size": 7.1}, "RPBE against r²SCAN+rVV10": {"on_each_member's_sign": {"agree": 0, "disagree": 2}, "on_each_pair's_order": {"agree": 0, "disagree": 1}, "mean_difference": 0.75, "mean_absolute_difference_as_percent_of_the_mean_size": 340.9, "mean_absolute_difference_in_changes_between_members_as_percent_of_their_mean_size": 171.4}}}]}